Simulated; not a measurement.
{"formula": "La3Co2Ga2", "space_group": "Immm", "property": "magnetic moments under pressure", "method": {"name": "r²SCAN, from cells of slightly less and more volume with the shape and atoms relaxed, at 0 K", "program": "dft", "known_error": "In our tests of r²SCAN on three strongly magnetic metals, the net moment's fall with pressure was within 12% of the measured one in two of them, but three times too small in YFe₂, and in 29 crystals whose d ln m/d ln V was 1 or more, another meta-GGA found no magnetic order in half, and typically differed by a factor of two in the rest."}, "notes": ["The remaining notes are on the crystal's structure and ground state.", "r²SCAN puts the magnetic metals Cr, Fe and Co too low in energy beside many of their compounds, so one that has been made can seem unstable, most of all where that element is among its competing phases.", "r²SCAN can give a metal moments that are too large, or that the real one lacks, and can choose the wrong order."], "caution": "The crystal's structure or ground state is in some doubt; see the notes after the results.", "values": {"log_moment_slope_with_log_volume": 1.96, "hydrostatic_bulk_modulus_GPa": 56.9}, "structure": {"cell": {"a": 4.374, "b": 4.375, "c": 17.623}, "sites": [["La", "2a", 0, 0, 0], ["La", "4j", 0.5, 0, 0.3226], ["Co", "4i", 0, 0, 0.4364], ["Ga", "4j", 0.5, 0, 0.1307]], "relaxed_in": "r²SCAN", "starting_structure": "a calculated one from the Alexandria database"}, "ground_state": {"method": "r²SCAN", "program": "dft", "energy_above_hull_meV_per_atom": 90, "magnetic_order": "antiferromagnetic"}, "notes_on_the_results": {"notes": ["With 2% less and more volume (steps of 0.02 in ln V), and the shape and atoms relaxed, in the same magnetic order, the pressure changes by +1.19 and −1.09 GPa, which is a bulk modulus of 56.9 GPa. Each 1% of volume changes a by 0.39%, b by 0.22% and c by 0.39%.", "The integral of the spin density's size, which is 0.59 μB per atom, changes by −4.10% when squeezed and by +3.75% when stretched, so d ln m/d ln V is 1.96.", "The remaining notes are on the crystal's structure and ground state.", "In its magnetic order, a distortion strains the crystal by up to 0.2%, which is averaged out in the structure that is given."]}, "run_times": {"this_property": ["r²SCAN relaxation in a fixed cell, 9 runs (14 atoms, 288 k-points, spin-polarised): from 95 s (1 step) to 3.6 min (4 steps) on 16 vCPUs (Intel Xeon), summing to 21 min."]}}